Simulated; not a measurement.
{"formula": "NbMnGa", "space_group": "Imma", "property": "relaxed structure and formation energy", "method": {"name": "r²SCAN", "program": "dft", "known_error": "On magnetic metals in our tests, it missed measured formation enthalpies by 0.08 eV per atom and volumes by 2% on average. Its competing phases and elements may have used any of our builds. Put on one zero, their energies agreed within 0.13 meV per atom in nine of ten, but about one magnetic run in fifty ended in another state."}, "notes": ["A learned potential took the relaxation's first steps, and DFT finished it. No distortion of lower symmetry was looked for, except any that an order of spins or orbitals brings, so the crystal may be unstable against one.", "The hull is built from a list of measured and predicted phases of these elements, in the same method. Most of those were relaxed by a learned potential and then loosely by DFT, which in a few left the potential's cell as it was.", "In our tests the cohesive energies of 22 transition metals missed by 0.4 eV per atom on average, and a compound carries its elements' errors in proportion.", "The states at the Fermi level are averaged over about 0.1 eV.", "The formation energy is relative to bcc Nb, antiferromagnetic δ-Mn (lower in r²SCAN than its usual form) and α-Ga.", "Our list of phases has no other structure of this formula, so none was compared.", "r²SCAN can give a metal moments that are too large, or that the real one lacks, and can choose the wrong order.", "r²SCAN's large moments on Mn made several metals' volumes over 5% too large in our tests."], "values": {"formation_energy_eV_per_atom": -0.311, "energy_above_hull_meV_per_atom": 15, "cohesive_energy_eV_per_atom": 4.48, "band_gap_eV": 0.0, "states_at_fermi_level_per_eV_per_atom": 0.34, "unenhanced_sommerfeld_coefficient_mJ_per_K2_per_mol_of_atoms": 0.81, "density_g_per_cm3": 7.95, "volume_Å3_per_atom": 15.15, "magnetic_order": "antiferromagnetic", "kind_of_order_is_decided_in_this_method": true, "net_moment_μB_per_formula_unit": 0.0, "dimensions_of_bonding": 3, "is_polar": false, "nearest_neighbours_Å": {"Mn–Mn": 2.47, "Mn–Ga": 2.52, "Nb–Ga": 2.93}, "neighbours": {"Nb": "6 Ga (2 at 2.93 and 4 at 2.94 Å), 6 Mn (4 at 2.98 and 2 at 2.99 Å) and 4 Nb (2 at 3.00 and 2 at 3.18 Å)", "Mn": "2 Mn at 2.47 Å, 4 Ga at 2.52 Å and 6 Nb (4 at 2.98 and 2 at 2.99 Å) [icosahedron]", "Ga": "4 Mn at 2.52 Å, 2 Ga at 2.58 Å and 6 Nb (2 at 2.93 and 4 at 2.94 Å) [icosahedron]"}, "lowest_mixture_of_other_formulas": [{"formula": "Nb3Ga2", "space_group": "P4/mbm", "share_of_atoms": 0.556, "formation_energy_eV_per_atom": -0.449, "structure_is_from": "the Materials Project"}, {"formula": "Mn3Ga", "space_group": "I4/mmm", "share_of_atoms": 0.444, "formation_energy_eV_per_atom": -0.172, "structure_is_from": "the Materials Project"}], "energy_above_that_mixture_meV_per_atom": 15}, "structure": {"cell": {"a": 4.944, "b": 5.153, "c": 7.136}, "sites": [["Nb", "4e", 0, 0.25, 0.631], ["Mn", "4c", 0.25, 0.25, 0.25], ["Ga", "4a", 0, 0, 0]], "relaxed_in": "r²SCAN", "before_relaxation": {"source": "a calculated one from the Alexandria database", "space_group": "Imma", "cell": {"a": 4.956, "b": 5.07, "c": 6.992}, "sites": [["Nb", "4e", 0, 0.25, 0.6234], ["Mn", "4c", 0.25, 0.25, 0.25], ["Ga", "4a", 0, 0, 0]]}}, "run_times": {"relaxation_and_ground_state": ["The learned potential PET-OMat, first guess at the structure, which DFT may not use (6 atoms): 9 s on 4 vCPUs (AMD EPYC).", "r²SCAN single point, 5 runs (6 atoms): from 8 s (5×5×5 k-mesh, spin-polarised) to 36 s (10×10×10 k-mesh, spin-polarised) on 4 vCPUs (AMD EPYC), summing to 91 s.", "r²SCAN single point, 9 runs (spin-polarised): from 9 s (12 atoms, 256 k-points, light settings) to 20 s (12 atoms, 480 k-points) on 16 vCPUs (AMD EPYC), summing to 2.3 min.", "r²SCAN relaxation, 3 runs (spin-polarised): from 16 s (6 atoms, 432 k-points, 6 steps) to 22 s (12 atoms, 216 k-points, 6 steps) on 16 vCPUs (AMD EPYC), summing to 55 s.", "r²SCAN single point with band energies (12 atoms, 480 k-points, bands at 220 k-points, spin-polarised): 24 s on 16 vCPUs (AMD EPYC).", "Together these used 64 vCPU-minutes."]}}